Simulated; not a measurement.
{"formula": "Bi2GeTe4", "space_group": "R-3m", "property": "core-level shift in X-ray photoemission", "of": {"line": "Ge 3d", "reference": "germanium, in space group 227"}, "method": {"name": "r²SCAN without spin–orbit coupling, with a core electron taken out of one atom in a supercell of 112 atoms, and the valence electrons relaxed (ΔSCF). Our own script subtracts the reference crystal's result", "program": "VASP 6.6.1, with our DFT code and pydefect 0.10.1 for a charged supercell's images", "known_error": "In our tests on 31 lines of mostly covalent crystals with a gap and no oxygen or halogen, it missed the measured shifts by 0.3 eV on average, usually too high, and by about 0.9 in diamond, AlN and ZnS, while in ionic oxides most shifts were about 1 eV too high."}, "notes": ["The hole leaves the supercell charged. The screening part includes a correction of +0.05 eV for its periodic images, with the electrons' permittivity of 22.0 to 33.1 that our DFT code gives in r²SCAN.", "Counted from the valence band's top, as the known error's measurements of such crystals are too, a shift tells as much of that top as of the atom's charge. Counted from the Fermi level, as most spectra are, the line would lie higher by up to that top's real distance from the conduction band. The top is r²SCAN's, whose error differs between kinds of state, so a small shift between two crystals with unlike tops may be the functional's.", "If the valence band's top is mainly of the p states of Te, spin–orbit coupling would raise it, and the shift with it, by tenths of an eV.", "The reference is counted from its valence band's top, so the shift is higher than it would be from its Fermi level, by up to its gap. The reference's hole is corrected for its periodic images, and that is subtracted with it.", "A positive shift is a higher binding energy than the reference's. The initial-state part is from the level's depth in the ground state, and the screening part is positive where the hole is screened less well than in the reference. Satellites, vibrations and surfaces are left out.", "The level's depth is from the crystal's own cell, and the screening part from two runs of the supercell with the same settings, with the hole and without. There the hole's atom is a species of its own, and the others may have softer PAW files.", "The reference was calculated at its measured structure.", "The remaining notes are on the crystal's structure and ground state.", "Without spin–orbit coupling, the gap in r²SCAN+rVV10 of a compound of Pb, Bi or Po can be far wider than the real one, as it is in PbTe and Bi₂Te₃.", "With spin–orbit coupling a gap in r²SCAN+rVV10 is usually too narrow, so it needn't be nearer the real one than the gap without."], "structure": {"cell": {"a": 4.335, "c": 41.922}, "sites": [["Bi", "6c", 0, 0, 0.4225], ["Ge", "3a", 0, 0, 0], ["Te", "6c", 0, 0, 0.1308], ["Te", "6c", 0, 0, 0.294]], "relaxed_in": "r²SCAN+rVV10", "starting_structure": "a calculated one from the Materials Project"}, "values": {"binding_energy_from_the_valence_band_top_eV": 29.64, "binding_energy_shift_eV": 0.28, "initial_state_part_eV": 0.3, "screening_part_eV": -0.02, "counted_from": "the valence band's top", "reference_counted_from": "the valence band's top"}, "ground_state": {"method": "r²SCAN+rVV10", "program": "our DFT code", "energy_above_hull_meV_per_atom": 22, "magnetic_order": "none"}, "run_times": {"this_property": ["Our DFT code, r²SCAN DFPT permittivity and Born charges with their ground state (7 atoms, 128 k-points, 1,024-point k-mesh for the density and further k-points of its own for the field's response): 77 s on 16 vCPUs (AMD EPYC).", "Our DFT code, r²SCAN DFPT permittivity and Born charges with their ground state (2 atoms, 9×9×9 k-mesh, further k-points of its own for the field's response): 6 s on 4 vCPUs (AMD EPYC).", "pydefect, image-charge correction, 2 runs: 2 to 3 s each on 4 vCPUs.", "Its runs, timed or not, include those on its reference."]}}